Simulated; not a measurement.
{"formula": "Sb", "space_group": "R-3m", "property": "sound speeds, the Debye temperature, and rough estimates of the thermal conductivity", "method": {"name": "Christoffel's equation for sound, starting from the crystal as relaxed in SCAN", "program": "VASP 6.6.1", "run_in": "SCAN", "by_quantity": ["Debye temperature, longitudinal speed of sound, transverse speed of sound: SCAN, from the elastic constants"], "in_general": "The elastic constants, from strained cells in the ground state's own method, give the speeds and the Debye temperature. Cahill's model gives the conductivity of a glass, and Slack's formula a rough one for the crystal, with no scattering calculated and the anharmonicity guessed from Poisson's ratio. In our test on 51 measured crystals, with r²SCAN's elastic constants, Slack's was typically off by a factor of 2.6, either way. The ground state's own program gives the stresses. Our own scripts fit the elastic constants to them, and apply the published formulas."}, "caution": "Some of these results are doubtful; see the notes after them.", "structure": {"cell": {"a": 4.341, "c": 10.896}, "sites": [["Sb", "6c", 0, 0, 0.2388]], "relaxed_in": "SCAN", "starting_structure": "a measured one from the Crystallography Open Database"}, "values": {"longitudinal_sound_speed_of_a_polycrystal_in_km/s": 3.69, "shear_sound_speed_of_a_polycrystal_in_km/s": 2.14, "Debye_mean_of_the_sound_speeds_in_km/s": 2.26, "highest_sound_speed_in_any_direction_in_km/s": 4.56, "lowest_sound_speed_in_any_direction_in_km/s": 1.6, "acoustic_impedance_of_a_polycrystal_in_MRayl": 25.2, "Debye_temperature_from_the_elastic_constants_in_K": 218, "least_lattice_thermal_conductivity_at_300_K_by_Cahill's_model_in_W/(m_K)": 0.45, "lattice_thermal_conductivity_at_300_K_by_Slack's_formula_in_W/(m_K)": null}, "notes_on_the_results": {"notes": ["Sound, from the elastic constants by VASP's SCAN: in a polycrystal 3.69 km/s lengthwise and 2.14 in shear, from a bulk modulus of 51.3 GPa, a shear modulus of 31.4 GPa and a density of 6.82 g/cm³. Its acoustic impedance is 25.2 MRayl.", "The three waves' speeds in km/s are 4.10, 3.09 and 1.67 along a; 2.88, 2.41 and 2.41 along c. Over all directions they range from 1.60 to 4.56.", "Debye temperature: 218 K, from a mean speed of 2.26 km/s, which is over the single crystal's directions and weights the slowest waves most.", "Cahill's model gives 0.45 W/(m K) at 300 K for the conductivity that its lattice would have as a glass, which is roughly the least that it could have.", "In SCAN it is a metal, whose electrons carry and scatter heat, so Slack's estimate is left out.", "The constants are rough, as the different strains' results disagree by up to 7 GPa.", "A strain moves atoms by up to 0.09 Å, so a constant may depend on the strain's size."], "on_the_method": {"caveats": ["The constants are rough, as the different strains' results disagree by up to 7 GPa."]}}, "run_times": {"this_calculation": ["The learned potential PET-OMat, finite-difference Hessian to precondition DFT's relaxation, 5 runs (2 atoms): 7 s each on 4 vCPUs (AMD EPYC), summing to 35 s.", "VASP, SCAN relaxation in a fixed cell for the elastic constants, 4 runs (2 atoms, 19×19×19 k-mesh): from 11 min (3 steps) to 46 min (12 steps) on 32 vCPUs (AMD EPYC), summing to 96 min.", "VASP, SCAN relaxation in a fixed cell for the elastic constants (2 atoms, 19×19×19 k-mesh, 3 steps): 8.8 min on 16 vCPUs (AMD EPYC).", "VASP, SCAN single point for the elastic constants (2 atoms, 19×19×19 k-mesh): 3.2 min on 16 vCPUs (AMD EPYC).", "Together these used 55 vCPU-hours."]}}